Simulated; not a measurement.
{"formula": "MnNbVO6", "space_group": "Pca2_1", "property": "magnetic ground state among collinear orders", "method": {"name": "r²SCAN+U (U = 1.7 eV on Mn and 1 eV on V)", "program": "dft", "known_error": "On oxides and halides with a U in our tests, it told rightly whether a magnet has a net moment or is an antiferromagnet in 158 of 184, missed measured ordered moments by 0.3 μB on average, and gave an order to 10 of 11 that really have none. Its competing phases and elements may have used any of our builds. Put on one zero, their energies agreed within 0.13 meV per atom in nine of ten, but about one magnetic run in fifty ended in another state."}, "notes": ["The moments are spins alone, and a site's is that within a sphere whose radius is about 0.4 of its atom's shortest bond.", "A label such as O2 counts that element's sites, in the structure's order.", "In our tests on oxides of divalent Mn or Ni, the gap in r²SCAN with a U was mostly too narrow, by up to 1.8 eV."], "caution": "Some of these results are doubtful; see the notes after them.", "structure": {"cell": {"a": 5.678, "b": 14.094, "c": 4.964}, "sites": [["Mn", "4a", 0.0657, 0.2371, 0], ["Nb", "4a", 0.0604, 0.592, 0.0067], ["V", "4a", 0.0702, 0.9177, 0.9932], ["O", "4a", 0.1075, 0.9958, 0.6443], ["O", "4a", 0.1234, 0.1581, 0.355], ["O", "4a", 0.1282, 0.5057, 0.3312], ["O", "4a", 0.1393, 0.3242, 0.6607], ["O", "4a", 0.1497, 0.6569, 0.6841], ["O", "4a", 0.1559, 0.855, 0.2842]], "relaxed_in": "r²SCAN+U (U = 1.7 eV on Mn and 1 eV on V)", "starting_structure": "a calculated one from the Open Quantum Materials Database"}, "values": {"magnetic_order": "ferromagnetic", "kind_of_order_is_decided_in_this_method": false, "net_moment_μB_per_formula_unit": 5.0, "magnetisation_T": 0.59, "site_moments_μB": {"Mn": 4.12, "Nb": 0.04, "V": 0.19, "O2": -0.04}, "list_of_orders": [{"order": "spins opposed in none of the Mn–Mn pairs at 3.25 Å, none at 4.36 Å, none at 7.17 Å and all at 7.85 Å", "energy_meV_per_magnetic_atom": -0.1}, {"order": "parallel spins", "energy_meV_per_magnetic_atom": 0}, {"order": "spins opposed in none of the Mn–Mn pairs at 3.25 Å, none at 4.36 Å, all at 7.17 Å and all at 7.85 Å", "energy_meV_per_magnetic_atom": 0.5}, {"order": "spins opposed in none of the Mn–Mn pairs at 3.25 Å, none at 4.36 Å, all at 7.17 Å and none at 7.85 Å", "energy_meV_per_magnetic_atom": 0.6}, {"order": "spins opposed in all of the Mn–Mn pairs at 3.25 Å, all at 4.36 Å, none at 7.17 Å and none at 7.85 Å", "energy_meV_per_magnetic_atom": 10.5}]}, "ground_state": {"method": "r²SCAN+U", "program": "dft", "energy_above_hull_meV_per_atom": 11}, "notes_on_the_results": {"notes": ["By their coarse meshes of k-points, the list's energies can be several meV off.", "The magnetic order is undecided, since the lowest states are too close to rank with confidence. One of them has opposed spins and no net moment, and the values are for another.", "No state is clearly lower than this one, of those found from 15 collinear starts. The list's distances and energies, per Mn, are from rougher runs with fewer k-points, on the structure relaxed from parallel spins. With the full k-points, and relaxed only where that promised a gain, the best other state lies 0.1 meV per Mn lower. That is so slight that parallel spins are shown by convention. In the rougher runs, an opposed order at +0.5 meV per Mn has a gap in r²SCAN+U that is 0.15 eV wider than parallel spins'. The list leaves out further states, from +2.2 up."]}}